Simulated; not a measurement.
{"material": "amorphous SiO₂/largely crystalline HfO₂ with an oxide layer of 50% Dy and 50% Pr", "family": "dipole layers between amorphous silica and largely crystalline hafnia", "design": {"dopant": "Pr", "codopant": "Dy", "share": 50}, "added_cations_1e14_per_cm2": {"Dy": 3.63, "Pr": 3.63}, "method": "Learned potentials made this structure. NEP89 quenched the two films, and PET-MAD relaxed them, and then, with every mass set to 25 u, melted the middle of the stack at 5000 K, held it at 3200 K for 4.5 ps, cooled it to 1400 K in 9 ps and then to 100 K, and relaxed it. r²SCAN in our DFT code at 500 eV (PAW, Γ point, dipole correction) then relaxed it for up to 12 steps, towards 0.12 eV/Å. Atoms tagged 0 stayed where the potentials put them, and those tagged 2 moved as one body. The undoped stacks' and crystalline oxides' values were calculated beforehand in our DFT code, with the same PAW files. A threshold shift is the vacuum step of a blank, which is the same stack with a layer of HfO₂, less this stack's. The learned potential is poor for open 4f shells, so it melted Y in place of Dy, and only the DFT relaxation tells the two apart. There Dy is trivalent, with its 4f electrons held in the core, so their levels are left out of the gap. The learned potential is poor for open 4f shells, so it melted La in place of Pr, and only the DFT relaxation tells the two apart. There Pr is trivalent, with its 4f electrons held in the core, so their levels are left out of the gap.", "check_against_measurements": "This method missed its check: for six elements, differences between mean shifts were 0.32 V off, where 0.25 was allowed and predicting no change gives 0.44. That supports a large change's direction, and not its size. The other quantities are unchecked. Measured with Dy alone, in other stacks: about −0.25 V from a 1 nm cap, of which an unknown share reached the interface (Van Elshocht et al., Journal of Vacuum Science and Technology B 27, 209, 2009). No measured shift was compared for Pr.", "limits": "There is no silicon channel, gate metal or fixed charge, and the layer was put at the interface by hand. The potentials have no explicit long-range electrostatics. PET-MAD's energies favour large dipoles more than r²SCAN's do, so it probably exaggerates differences between layers. The slab's free faces can set its gap. The melt's height is fixed by an assumed volume for each oxide, which the added thickness mostly repeats.", "note": "This is one small glass. Its step scatters from glass to glass by 0.6 to 1.2 V, depending on the layer, so only the mean of many is a prediction. A state's shares are as our DFT code divides it among the atoms, and another division would give other shares.", "caution": "Some of these results are doubtful; see the notes after them.", "zero_of_the_shifts": "The blank only adds HfO₂ to HfO₂, which should shift nothing, yet its vacuum step lies 0.26 ± 0.05 V from that of the stack with no layer, for an unknown cause. So the zero of these shifts is unsure by about that much, and those from the blank were mostly more negative than the measured ones.", "threshold_shift_of_all_cells_V": {"mean": -0.549, "standard_error": 0.068, "cells": 128, "mean_from_the_stack_with_no_layer": -0.284}, "r2SCAN": {"vacuum_step_hafnia_less_silica_eV": -1.96, "slab_gap_eV": 3.874, "highest_filled_state_shares": {"O": 0.95, "Si": 0.01, "Hf": 0.01, "Pr": 0.01, "Dy": 0.02}, "lowest_empty_state_shares": {"O": 0.49, "Si": 0.02, "Hf": 0.09, "Pr": 0.31, "Dy": 0.1}, "threshold_shift_V": 0.064, "largest_force_left_eV_per_angstrom": 0.112, "dopants": {"Dy": {"effective_coordination_number": 5.35, "oxygen_bond_angstrom": 2.27, "share_of_its_oxygens_on_Si": 0.65, "share_of_its_oxygens_on_Hf": 0.3}, "Pr": {"effective_coordination_number": 5.58, "oxygen_bond_angstrom": 2.412, "share_of_its_oxygens_on_Si": 0.52, "share_of_its_oxygens_on_Hf": 0.48}}, "Si_O_Si_bridges": 41, "oxygens_on_one_Si": 14, "O_O_bonds": 0}, "structure_from_the_learned_potentials": {"cell_angstrom": [10.5, 10.5, 29.0], "elements": "O O O O Si Si O Si Si Si Si O O Si O O O O Si O O O Si O O O Si Si O Si Si Si Si O O O O Si O O O Si O Si O O O O Si O O O O O O Si Si O Si O O O O O Si O O O O Si O O Hf O O O O O O O O O O O O O O Hf O Hf O Hf O O Hf O O O O O Hf Hf O Hf O O O O O Hf O Hf Hf Hf O Hf O Hf O Hf O O O O O O Hf Hf Hf O Hf O O O Hf Hf Hf O O O O Hf Hf O O O Pr O O Pr Pr O Dy O O Dy O O Dy Dy O Pr O O", "tags": "11100110101111110100100100100100010101110111101110000011010011101010010111211112112221122211221212112121222222211222121212121112221211212112111211111111111111111111", "positions_angstrom": [[1.421, 2.865, 10.018], [5.952, 6.615, 13.545], [1.396, 5.231, 11.126], [1.158, 9.436, 7.156], [10.282, 9.322, 7.962], [5.494, 5.568, 12.365], [4.384, 2.423, 14.109], [3.871, 9.848, 6.47], [1.532, 2.076, 11.423], [7.702, 5.45, 6.422], [4.275, 0.044, 9.3], [3.663, 7.35, 10.127], [1.59, 8.453, 11.353], [6.757, 8.021, 13.364], [7.795, 0.687, 11.25], [6.461, 4.24, 12.456], [6.388, 6.367, 6.223], [3.057, 0.261, 13.764], [8.786, 3.986, 8.815], [4.925, 8.612, 6.3], [10.246, 4.596, 9.073], [4.45, 1.598, 8.792], [5.206, 7.167, 6.983], [0.82, 0.618, 11.182], [5.641, 7.363, 8.548], [8.546, 9.056, 5.382], [3.211, 8.512, 11.154], [4.771, 2.083, 7.279], [7.656, 3.997, 5.687], [1.227, 4.478, 9.73], [1.164, 9.407, 5.544], [3.706, 4.853, 7.879], [9.131, 0.048, 5.785], [4.737, 5.011, 9.133], [3.899, 6.18, 6.943], [8.132, 3.67, 10.302], [9.299, 10.493, 7.415], [8.013, 4.059, 11.884], [7.821, 0.469, 14.294], [5.957, 6.322, 11.003], [9.624, 7.906, 7.502], [0.408, 9.515, 11.065], [0.302, 6.7, 13.575], [6.88, 10.184, 15.368], [5.759, 10.154, 9.877], [0.422, 7.996, 5.136], [3.368, 10.044, 10.55], [8.41, 2.937, 12.983], [4.989, 6.507, 9.734], [3.931, 3.467, 7.047], [6.352, 2.299, 7.146], [4.395, 0.877, 6.235], [0.125, 0.099, 5.079], [2.744, 9.601, 5.286], [6.641, 8.938, 12.071], [3.971, 1.326, 12.953], [9.46, 7.758, 5.866], [9.942, 9.388, 12.322], [7.792, 2.586, 6.493], [8.871, 6.288, 5.646], [8.811, 5.461, 12.123], [5.684, 0.699, 15.727], [8.312, 7.616, 13.727], [8.246, 1.367, 5.503], [6.424, 10.408, 11.352], [8.867, 2.793, 7.704], [3.119, 2.039, 11.775], [2.251, 5.004, 8.577], [7.91, 5.144, 8.027], [9.264, 6.249, 13.466], [3.472, 9.816, 8.058], [10.389, 9.336, 9.555], [1.913, 2.498, 18.444], [2.988, 7.592, 18.117], [1.432, 9.536, 23.918], [5.46, 8.441, 17.951], [8.944, 5.361, 14.794], [7.698, 9.487, 16.568], [6.009, 3.906, 18.789], [6.675, 6.037, 23.921], [3.065, 9.546, 20.059], [1.817, 2.533, 16.393], [1.747, 7.785, 22.102], [9.49, 9.54, 23.869], [9.486, 6.044, 23.876], [8.586, 4.33, 18.169], [0.496, 5.86, 16.454], [5.527, 0.788, 23.49], [4.277, 4.295, 21.908], [8.119, 6.041, 22.399], [5.638, 9.496, 20.162], [4.362, 7.868, 19.682], [4.277, 0.788, 21.903], [7.003, 4.29, 22.106], [7.132, 5.762, 18.595], [7.002, 0.789, 22.105], [5.558, 6.212, 19.728], [4.233, 6.048, 23.866], [8.4, 5.919, 20.29], [0.342, 8.006, 17.94], [5.531, 4.289, 23.493], [4.427, 0.636, 19.798], [7.001, 7.789, 22.108], [4.294, 4.504, 19.781], [1.75, 0.788, 22.101], [9.529, 0.789, 21.915], [9.489, 2.539, 23.87], [6.676, 9.539, 23.921], [1.748, 4.291, 22.096], [2.865, 9.537, 22.385], [4.234, 9.54, 23.858], [9.892, 0.748, 19.817], [1.785, 9.498, 18.223], [0.284, 0.787, 23.496], [9.528, 4.291, 21.916], [5.527, 7.788, 23.494], [0.524, 2.488, 20.106], [0.285, 4.288, 23.497], [0.579, 4.041, 18.21], [0.282, 7.786, 23.5], [8.378, 9.525, 20.259], [1.431, 6.034, 23.92], [0.417, 9.471, 19.983], [1.432, 2.541, 23.912], [0.714, 2.665, 12.695], [3.427, 2.553, 20.13], [7.406, 2.474, 18.233], [2.868, 6.039, 22.388], [8.117, 9.539, 22.397], [4.234, 2.54, 23.857], [9.827, 4.216, 19.849], [6.676, 2.539, 23.917], [3.067, 4.459, 18.214], [8.525, 0.751, 18.335], [8.119, 2.539, 22.396], [9.745, 7.815, 19.805], [2.866, 2.54, 22.383], [8.397, 2.605, 20.174], [0.386, 6.074, 19.73], [9.53, 7.786, 21.915], [3.112, 6.106, 20.293], [1.595, 6.014, 18.097], [7.08, 9.624, 18.637], [4.276, 7.787, 21.905], [3.297, 0.823, 18.127], [2.216, 9.652, 16.248], [2.038, 8.489, 14.097], [8.189, 7.681, 18.455], [6.022, 1.026, 18.649], [1.986, 4.927, 13.216], [9.092, 7.376, 16.272], [7.709, 2.746, 16.262], [4.928, 7.308, 16.107], [0.739, 0.782, 18.239], [5.415, 0.794, 12.356], [6.626, 2.438, 14.361], [6.751, 6.215, 16.704], [4.005, 5.118, 12.471], [3.36, 1.043, 15.834], [9.343, 0.955, 12.636], [3.166, 6.788, 15.038], [10.043, 3.733, 16.119], [6.153, 8.823, 14.68], [3.793, 8.3, 12.609]]}, "structure_after_r2SCAN": {"cell_angstrom": [10.5, 10.5, 29.0], "elements": "O O O O Si Si O Si Si Si Si O O Si O O O O Si O O O Si O O O Si Si O Si Si Si Si O O O O Si O O O Si O Si O O O O Si O O O O O O Si Si O Si O O O O O Si O O O O Si O O Hf O O O O O O O O O O O O O O Hf O Hf O Hf O O Hf O O O O O Hf Hf O Hf O O O O O Hf O Hf Hf Hf O Hf O Hf O Hf O O O O O O Hf Hf Hf O Hf O O O Hf Hf Hf O O O O Hf Hf O O O Pr O O Pr Pr O Dy O O Dy O O Dy Dy O Pr O O", "tags": "11100110101111110100100100100100010101110111101110000011010011101010010111211112112221122211221212112121222222211222121212121112221211212112111211111111111111111111", "positions_angstrom": [[1.384, 2.868, 9.914], [5.987, 6.611, 13.447], [1.424, 5.18, 11.138], [1.158, 9.436, 7.156], [10.282, 9.322, 7.962], [5.537, 5.504, 12.308], [4.328, 2.388, 13.878], [3.871, 9.848, 6.47], [1.605, 2.063, 11.284], [7.702, 5.45, 6.422], [4.348, 0.031, 9.254], [3.712, 7.247, 10.148], [1.691, 8.447, 11.255], [6.779, 8.014, 13.124], [7.945, 0.625, 11.16], [6.53, 4.198, 12.427], [6.388, 6.367, 6.223], [3.077, 0.195, 13.49], [8.786, 3.986, 8.815], [4.925, 8.612, 6.3], [10.22, 4.637, 9.106], [4.45, 1.598, 8.792], [5.206, 7.167, 6.983], [0.889, 0.614, 11.02], [5.641, 7.363, 8.548], [8.546, 9.056, 5.382], [3.318, 8.442, 11.146], [4.771, 2.083, 7.279], [7.656, 3.997, 5.687], [1.218, 4.491, 9.721], [1.164, 9.407, 5.544], [3.706, 4.853, 7.879], [9.131, 0.048, 5.785], [4.774, 4.967, 9.1], [3.899, 6.18, 6.943], [8.105, 3.585, 10.256], [9.299, 10.493, 7.415], [8.069, 4.047, 11.808], [7.854, 0.498, 14.112], [6.034, 6.24, 10.952], [9.624, 7.906, 7.502], [0.508, 9.514, 11.021], [0.331, 6.676, 13.386], [6.859, 10.209, 15.124], [5.894, 10.216, 9.691], [0.422, 7.996, 5.136], [3.585, 9.957, 10.568], [8.53, 2.961, 12.917], [5.04, 6.448, 9.707], [3.931, 3.467, 7.047], [6.352, 2.299, 7.146], [4.395, 0.877, 6.235], [0.125, 0.099, 5.079], [2.744, 9.601, 5.286], [6.635, 8.892, 11.811], [4.012, 1.268, 12.715], [9.46, 7.758, 5.866], [10.202, 9.424, 12.408], [7.792, 2.586, 6.493], [8.871, 6.288, 5.646], [8.833, 5.479, 11.901], [5.636, 0.686, 15.468], [8.347, 7.647, 13.462], [8.246, 1.367, 5.503], [6.534, 10.414, 11.177], [8.867, 2.793, 7.704], [3.208, 1.973, 11.503], [2.251, 5.004, 8.577], [7.91, 5.144, 8.027], [9.294, 6.266, 13.237], [3.472, 9.816, 8.058], [10.364, 9.283, 9.568], [1.776, 2.548, 18.129], [2.748, 7.714, 17.892], [1.306, 9.599, 23.611], [5.289, 8.463, 17.6], [8.857, 5.389, 14.526], [7.64, 9.497, 16.331], [5.873, 3.962, 18.517], [6.549, 6.101, 23.614], [2.918, 9.627, 19.773], [1.683, 2.593, 16.058], [1.621, 7.849, 21.794], [9.364, 9.604, 23.561], [9.361, 6.108, 23.568], [8.465, 4.377, 17.879], [0.325, 5.905, 16.175], [5.402, 0.851, 23.182], [4.151, 4.358, 21.601], [7.993, 6.105, 22.092], [5.48, 9.536, 19.834], [4.197, 7.928, 19.354], [4.151, 0.852, 21.596], [6.877, 4.353, 21.798], [6.999, 5.804, 18.336], [6.876, 0.853, 21.798], [5.399, 6.275, 19.407], [4.107, 6.111, 23.559], [8.268, 5.962, 19.996], [0.123, 8.113, 17.605], [5.405, 4.353, 23.185], [4.27, 0.693, 19.49], [6.875, 7.853, 21.8], [4.151, 4.562, 19.47], [1.624, 0.851, 21.794], [9.403, 0.853, 21.608], [9.363, 2.603, 23.562], [6.55, 9.603, 23.614], [1.622, 4.355, 21.788], [2.739, 9.601, 22.078], [4.108, 9.604, 23.551], [9.748, 0.819, 19.512], [1.604, 9.551, 17.919], [0.159, 0.851, 23.189], [9.402, 4.355, 21.609], [5.401, 7.852, 23.186], [0.397, 2.552, 19.814], [0.159, 4.352, 23.189], [0.466, 4.094, 17.916], [0.156, 7.85, 23.192], [8.236, 9.596, 19.957], [1.305, 6.098, 23.612], [0.276, 9.54, 19.681], [1.306, 2.605, 23.605], [0.86, 2.611, 12.622], [3.278, 2.611, 19.817], [7.259, 2.522, 17.968], [2.742, 6.103, 22.08], [7.991, 9.603, 22.09], [4.108, 2.604, 23.55], [9.716, 4.285, 19.548], [6.55, 2.602, 23.609], [2.954, 4.524, 17.885], [8.376, 0.81, 18.04], [7.993, 2.602, 22.088], [9.604, 7.883, 19.489], [2.74, 2.604, 22.076], [8.265, 2.666, 19.879], [0.245, 6.148, 19.383], [9.404, 7.85, 21.608], [2.972, 6.154, 19.988], [1.478, 6.06, 17.752], [6.929, 9.667, 18.343], [4.151, 7.851, 21.598], [3.154, 0.873, 17.809], [2.019, 9.733, 15.932], [1.92, 8.47, 13.914], [8.004, 7.72, 18.21], [5.875, 1.086, 18.369], [2.048, 4.87, 13.254], [8.906, 7.372, 16.021], [7.588, 2.799, 16.006], [4.919, 7.317, 15.695], [0.581, 0.866, 17.933], [5.526, 0.804, 12.202], [6.577, 2.414, 14.113], [6.697, 6.247, 16.422], [4.073, 5.02, 12.445], [3.244, 1.076, 15.538], [9.456, 0.987, 12.563], [3.018, 6.665, 14.953], [9.852, 3.758, 15.865], [6.185, 8.853, 14.405], [3.824, 8.18, 12.624]]}, "notes_on_the_results": {"known_limit": "Where our DFT code holds a lanthanide's 4f shell in the core, it uses pslibrary's PAW files with an added f projector. That projector was set by agreement with VASP, so a repeat in VASP isn't wholly independent. "}, "run_times": ["melt and quench of 2 cells with the learned potential PET-MAD, 64 runs (164 atoms): 3,172 to 6,674 s each on 4 vCPUs (AMD EPYC, Intel Xeon).", "r²SCAN relaxation in our DFT code, 128 runs (164 atoms): 151 to 1,107 s each on 16 vCPUs (AMD EPYC, Intel Xeon).", "HSE06 single point in our DFT code, 4 runs (164 atoms): 592 to 872 s each on 16 vCPUs (AMD EPYC, Intel Xeon)."]}